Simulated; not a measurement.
{"formula": "HgCdAsBr", "space_group": "Pmma", "property": "shifts of the vibrations at Γ with pressure", "method": {"name": "harmonic modes at Γ, from force constants by displacements in r²SCAN+rVV10, in cells with 2% less and more volume, with the shape and atoms relaxed", "program": "The DFT code, with our own scripts for the modes and their slopes", "known_error": "In our tests on 14 insulators without moments, half of 62 measured slopes, all under 10 cm⁻¹ per GPa, were met within 0.4, and nine in ten within 1.1."}, "notes": ["A Grüneisen parameter is −d ln ν/d ln V, and a slope is that times the frequency over the bulk modulus, both at zero pressure and 0 K.", "Under 50 cm⁻¹ neither a Grüneisen parameter nor a slope counts as a value, since a small error in the forces can change them much.", "In our tests, two codes' Grüneisen parameters differed by up to 0.15 for lines above 170 cm⁻¹, and mostly by up to 0.4 for those from 90 to 150, and none under 90 was compared. For a line near 90 cm⁻¹ that pressure softens fast, they were −5.9 and −4.4.", "Polar modes are taken at their transverse frequencies.", "Wavevectors q are in the reciprocal axes of the conventional cell.", "The values leave out spin–orbit coupling.", "The remaining notes are on the crystal's structure and ground state.", "The gap in r²SCAN+rVV10 is typically 20 to 30% too narrow, by our tests."], "caution": "Some of these results are doubtful; see the notes after them.", "values": {"highest_mode_slope_cm-1_per_GPa": 3.7, "highest_mode_gruneisen_parameter": 0.34, "least_gruneisen_parameter_of_modes_from_50_cm-1": -0.2, "modes": [{"frequency_cm-1": 21, "symmetry": "Au", "allowed_in": "neither Raman nor infrared", "gruneisen_parameter": null, "slope_cm-1_per_GPa": null, "kinetic_energy_and_motion": "Cd 43%, Hg 33%, As 24%"}, {"frequency_cm-1": 24, "symmetry": "B2g", "allowed_in": "Raman", "gruneisen_parameter": null, "slope_cm-1_per_GPa": null, "kinetic_energy_and_motion": "Cd 44%, Hg 22%, Br 17%"}, {"frequency_cm-1": 24, "symmetry": "B3u", "allowed_in": "infrared", "gruneisen_parameter": null, "slope_cm-1_per_GPa": null, "kinetic_energy_and_motion": "Hg 45%, As 28%, Cd 20%"}, {"frequency_cm-1": 25, "symmetry": "B3g", "allowed_in": "Raman", "gruneisen_parameter": null, "slope_cm-1_per_GPa": null, "kinetic_energy_and_motion": "Cd 38%, Hg 30%, As 23%"}, {"frequency_cm-1": 26, "symmetry": "B1g", "allowed_in": "Raman", "gruneisen_parameter": null, "slope_cm-1_per_GPa": null, "kinetic_energy_and_motion": "Cd 64%, As 36%"}, {"frequency_cm-1": 33, "symmetry": "B3u", "allowed_in": "infrared", "gruneisen_parameter": null, "slope_cm-1_per_GPa": null, "kinetic_energy_and_motion": "Cd 53%, Hg 24%"}, {"frequency_cm-1": 34, "symmetry": "B1u", "allowed_in": "infrared", "gruneisen_parameter": null, "slope_cm-1_per_GPa": null, "kinetic_energy_and_motion": "Hg 75%, Cd 18%"}, {"frequency_cm-1": 40, "symmetry": "B2g", "allowed_in": "Raman", "gruneisen_parameter": null, "slope_cm-1_per_GPa": null, "kinetic_energy_and_motion": "Cd 70%, Br 24%"}, {"frequency_cm-1": 44, "symmetry": "Ag", "allowed_in": "Raman", "gruneisen_parameter": null, "slope_cm-1_per_GPa": null, "kinetic_energy_and_motion": "Cd 58%, Br 40%"}, {"frequency_cm-1": 47, "symmetry": "B2u", "allowed_in": "infrared", "gruneisen_parameter": null, "slope_cm-1_per_GPa": null, "kinetic_energy_and_motion": "Hg 61%, Br 26%"}, {"frequency_cm-1": 50, "symmetry": "B3g", "allowed_in": "Raman", "gruneisen_parameter": null, "slope_cm-1_per_GPa": null, "kinetic_energy_and_motion": "Br 83%"}, {"frequency_cm-1": 50, "symmetry": "B1u", "allowed_in": "infrared", "gruneisen_parameter": null, "slope_cm-1_per_GPa": null, "kinetic_energy_and_motion": "Hg 47%, As 21%, Cd 20%"}, {"frequency_cm-1": 50, "symmetry": "Ag", "allowed_in": "Raman", "gruneisen_parameter": null, "slope_cm-1_per_GPa": null, "kinetic_energy_and_motion": "Hg 98%"}, {"frequency_cm-1": 51, "symmetry": "B2u", "allowed_in": "infrared", "gruneisen_parameter": 1.6, "slope_cm-1_per_GPa": 3.6, "kinetic_energy_and_motion": "Br 95%"}, {"frequency_cm-1": 57, "symmetry": "B3g", "allowed_in": "Raman", "gruneisen_parameter": 0.9, "slope_cm-1_per_GPa": 2.2, "kinetic_energy_and_motion": "Br 49%, Hg 30%"}, {"frequency_cm-1": 59, "symmetry": "B3u", "allowed_in": "infrared", "gruneisen_parameter": -0.2, "slope_cm-1_per_GPa": -0.5, "kinetic_energy_and_motion": "Hg 65%, Cd 22%"}, {"frequency_cm-1": 62, "symmetry": "Au", "allowed_in": "neither Raman nor infrared", "gruneisen_parameter": 0.0, "slope_cm-1_per_GPa": 0.1, "kinetic_energy_and_motion": "Hg 67%, Cd 24%"}, {"frequency_cm-1": 62, "symmetry": "B2u", "allowed_in": "infrared", "gruneisen_parameter": 1.0, "slope_cm-1_per_GPa": 2.8, "kinetic_energy_and_motion": "Hg 46%, Cd 24%, Br 22%"}, {"frequency_cm-1": 62, "symmetry": "B3g", "allowed_in": "Raman", "gruneisen_parameter": 3.3, "slope_cm-1_per_GPa": 9.1, "kinetic_energy_and_motion": "Br 58%, Hg 38%"}, {"frequency_cm-1": 68, "symmetry": "B1u", "allowed_in": "infrared", "gruneisen_parameter": 0.2, "slope_cm-1_per_GPa": 0.7, "kinetic_energy_and_motion": "Hg 81%"}, {"frequency_cm-1": 69, "symmetry": "B2u", "allowed_in": "infrared", "gruneisen_parameter": 2.2, "slope_cm-1_per_GPa": 6.9, "kinetic_energy_and_motion": "Hg 48%, Br 40%"}, {"frequency_cm-1": 84, "symmetry": "Ag", "allowed_in": "Raman", "gruneisen_parameter": 0.2, "slope_cm-1_per_GPa": 0.9, "kinetic_energy_and_motion": "Cd 60%, Br 36%"}, {"frequency_cm-1": 87, "symmetry": "B2g", "allowed_in": "Raman", "gruneisen_parameter": 0.6, "slope_cm-1_per_GPa": 2.3, "kinetic_energy_and_motion": "Hg 39%, Br 30%, Cd 17%"}, {"frequency_cm-1": 90, "symmetry": "B1u", "allowed_in": "infrared", "gruneisen_parameter": 0.6, "slope_cm-1_per_GPa": 2.4, "kinetic_energy_and_motion": "Cd 57%, Br 34%"}, {"frequency_cm-1": 92, "symmetry": "B3u", "allowed_in": "infrared", "gruneisen_parameter": 0.1, "slope_cm-1_per_GPa": 0.4, "kinetic_energy_and_motion": "Hg 46%, Br 26%"}, {"frequency_cm-1": 106, "symmetry": "B3u", "allowed_in": "infrared", "gruneisen_parameter": 0.6, "slope_cm-1_per_GPa": 2.7, "kinetic_energy_and_motion": "Br 74%, Cd 24%"}, {"frequency_cm-1": 107, "symmetry": "B2g", "allowed_in": "Raman", "gruneisen_parameter": 0.8, "slope_cm-1_per_GPa": 3.8, "kinetic_energy_and_motion": "Br 75%, Cd 23%"}, {"frequency_cm-1": 119, "symmetry": "B1u", "allowed_in": "infrared", "gruneisen_parameter": 0.2, "slope_cm-1_per_GPa": 1.2, "kinetic_energy_and_motion": "Br 59%, Cd 36%"}, {"frequency_cm-1": 120, "symmetry": "Ag", "allowed_in": "Raman", "gruneisen_parameter": 0.2, "slope_cm-1_per_GPa": 0.9, "kinetic_energy_and_motion": "Br 60%, Cd 39%"}, {"frequency_cm-1": 134, "symmetry": "B3u", "allowed_in": "infrared", "gruneisen_parameter": 1.1, "slope_cm-1_per_GPa": 6.8, "kinetic_energy_and_motion": "Br 55%, Cd 44%"}, {"frequency_cm-1": 145, "symmetry": "B2g", "allowed_in": "Raman", "gruneisen_parameter": 0.9, "slope_cm-1_per_GPa": 5.5, "kinetic_energy_and_motion": "Br 50%, Cd 46%"}, {"frequency_cm-1": 150, "symmetry": "Ag", "allowed_in": "Raman", "gruneisen_parameter": 0.9, "slope_cm-1_per_GPa": 6.2, "kinetic_energy_and_motion": "Br 61%, Cd 39%"}, {"frequency_cm-1": 157, "symmetry": "B1u", "allowed_in": "infrared", "gruneisen_parameter": 0.8, "slope_cm-1_per_GPa": 5.6, "kinetic_energy_and_motion": "Br 60%, Cd 37%"}, {"frequency_cm-1": 172, "symmetry": "B2g", "allowed_in": "Raman", "gruneisen_parameter": 0.09, "slope_cm-1_per_GPa": 0.7, "kinetic_energy_and_motion": "As 96%; stretches Hg–As"}, {"frequency_cm-1": 176, "symmetry": "Ag", "allowed_in": "Raman", "gruneisen_parameter": -0.12, "slope_cm-1_per_GPa": -1.0, "kinetic_energy_and_motion": "As 99%; stretches Hg–As"}, {"frequency_cm-1": 207, "symmetry": "Ag", "allowed_in": "Raman", "gruneisen_parameter": 0.43, "slope_cm-1_per_GPa": 3.9, "kinetic_energy_and_motion": "As 96%; stretches Hg–As"}, {"frequency_cm-1": 212, "symmetry": "B1u", "allowed_in": "infrared", "gruneisen_parameter": 0.31, "slope_cm-1_per_GPa": 2.9, "kinetic_energy_and_motion": "As 92%; stretches Hg–As"}, {"frequency_cm-1": 222, "symmetry": "B3u", "allowed_in": "infrared", "gruneisen_parameter": 0.21, "slope_cm-1_per_GPa": 2.1, "kinetic_energy_and_motion": "As 56%, Hg 44%; stretches Hg–As"}, {"frequency_cm-1": 228, "symmetry": "B1u", "allowed_in": "infrared", "gruneisen_parameter": 0.21, "slope_cm-1_per_GPa": 2.1, "kinetic_energy_and_motion": "As 60%, Hg 37%; stretches Hg–As"}, {"frequency_cm-1": 231, "symmetry": "B1g", "allowed_in": "Raman", "gruneisen_parameter": 0.93, "slope_cm-1_per_GPa": 9.5, "kinetic_energy_and_motion": "As 64%, Cd 36%; stretches Cd–As"}, {"frequency_cm-1": 236, "symmetry": "Au", "allowed_in": "neither Raman nor infrared", "gruneisen_parameter": 0.87, "slope_cm-1_per_GPa": 9.1, "kinetic_energy_and_motion": "As 66%, Cd 34%; stretches Cd–As"}, {"frequency_cm-1": 238, "symmetry": "B3g", "allowed_in": "Raman", "gruneisen_parameter": 0.84, "slope_cm-1_per_GPa": 8.8, "kinetic_energy_and_motion": "As 66%, Cd 33%; stretches Cd–As"}, {"frequency_cm-1": 242, "symmetry": "B2u", "allowed_in": "infrared", "gruneisen_parameter": 0.79, "slope_cm-1_per_GPa": 8.4, "kinetic_energy_and_motion": "As 68%, Cd 31%; stretches Cd–As"}, {"frequency_cm-1": 243, "symmetry": "B2g", "allowed_in": "Raman", "gruneisen_parameter": 0.37, "slope_cm-1_per_GPa": 3.9, "kinetic_energy_and_motion": "As 66%, Hg 33%; stretches Hg–As"}, {"frequency_cm-1": 246, "symmetry": "B3u", "allowed_in": "infrared", "gruneisen_parameter": 0.34, "slope_cm-1_per_GPa": 3.7, "kinetic_energy_and_motion": "As 68%, Hg 31%; stretches Hg–As"}], "bulk_modulus_GPa": 23, "percent_change_of_axes_for_1_percent_of_volume": {"a": 0.1, "b": 0.07, "c": 0.82}}, "structure": {"cell": {"a": 10.923, "b": 4.72, "c": 9.442}, "sites": [["Hg", "2a", 0, 0, 0], ["Hg", "2e", 0.25, 0, 0.2679], ["Cd", "4j", 0.0747, 0.5, 0.7146], ["As", "4i", 0.0215, 0, 0.2652], ["Br", "2f", 0.25, 0.5, 0.5108], ["Br", "2f", 0.25, 0.5, 0.9325]], "relaxed_in": "r²SCAN+rVV10", "starting_structure": "a calculated one from the Materials Project"}, "ground_state": {"method": "r²SCAN+rVV10", "program": "dft", "energy_above_hull_meV_per_atom": 27, "magnetic_order": "none"}, "notes_on_the_results": {"notes": ["Its harmonic spectrum, by frozen waves, leaves it unsettled whether any mode is imaginary. The lowest came out at 4i cm⁻¹ at q = (0, 1/2, 1/2)."]}, "run_times": {"this_property": ["r²SCAN+rVV10 relaxation in a fixed cell, 6 runs (16 atoms, 84 k-points): from 13 s (3 steps) to 34 s (5 steps) on 16 vCPUs (AMD EPYC), summing to 2.5 min.", "r²SCAN+rVV10 finite-difference Γ-point phonons with their ground state, 3 runs (16 atoms, 36 k-points): 1.7 to 4.9 min each on 16 vCPUs (Intel Xeon), summing to 9.7 min.", "Together these used 3.2 vCPU-hours."]}}